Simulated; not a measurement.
{"formula": "Sr2La3Si7", "space_group": "P-62m", "property": "optical response and colour of a metal", "method": {"name": "r²SCAN", "program": "dft", "known_error": "In our tests on 21 metals, its reflectance near 633 nm missed the measured one by 4 percentage points in the median, but by 19 to 28 in copper, TiN and AuAl₂, and in an earlier test by 38 in VN."}, "notes": ["The spectrum is that of independent particles, without local fields or spin–orbit coupling. The free electrons' damping isn't calculated, but taken as 0.1 eV. The transitions between bands are smeared by 0.1 eV, and their lifetimes, which would smooth peaks and dips, are left out.", "A reflectance is a flat surface's at normal incidence, and the colour is that of its mirror reflection in daylight. They and ε are means over polarisations. The film is free-standing and has that mean ε, and the sunlight is AM1.5G. The sphere is far smaller than the wavelength, and a value for a range is a mean over photon energy. The dip is the lowest clear local minimum from 390 to 750 nm, and its place is only rough.", "r²SCAN misplaces the f levels of La, so the transitions from or to them are unreliable.", "The lowest plasmon is taken as the first energy at which ε₁ rises through zero with an ε₂ under 2, or under 5 if that zero is sharp. The strongest peak of energy loss can lie far higher. Over 8 eV ε₁ often grazes zero, so the plasmon can be many eV wide, and another zero could have counted. Its energy hasn't been tested against measurement."], "structure": {"cell": {"a": 9.163, "c": 4.119}, "sites": [["Sr", "2c", "1/3", "2/3", 0], ["La", "3g", 0.2547, 0, 0.5], ["Si", "1a", 0, 0, 0], ["Si", "3f", 0.7334, 0, 0], ["Si", "3g", 0.5909, 0, 0.5]], "relaxed_in": "r²SCAN", "starting_structure": "a calculated one, made by putting other elements into a structure from the Materials Project or the Crystallography Open Database and relaxing it with the learned potential PET-OMat"}, "values": {"unscreened_plasma_energy_of_free_electrons_eV": 2.17, "least_unscreened_plasma_energy_over_polarisations_eV": 1.32, "polarisation_of_plasmon_and_onset": "along c", "lowest_plasmon_eV": 13.27, "interband_onset_eV": null, "reflectance_percent": {"450 nm": 45, "550 nm": 51, "633 nm": 50, "650 nm": 48}, "permittivity_at_633_nm": {"ε1": 7.1, "ε2": 19}, "dip_in_reflectance": {"wavelength_nm": 420, "reflectance_percent": 38}, "interband_ε2": {"0.5 eV": 48, "0.75 eV": 32, "1 eV": 24, "1.25 eV": 21, "1.5 eV": 17, "2 eV": 19, "3 eV": 10, "5 eV": 7.9}, "colour_CIELAB": {"L*": 76, "a*": -2, "b*": 6, "C*": 6}, "sunlight_absorbed_by_an_opaque_piece_percent": 50, "daylight_through_a_10_nm_film_percent": 26, "width_of_hyperbolic_range_eV": 0.0, "absorption_of_a_small_sphere_in_water_um2_per_um3": {"400 to 700 nm": 16, "700 to 1350 nm": 6.0}, "mean_interband_ε2_from_800_to_2500_nm": 26}, "ground_state": {"method": "r²SCAN", "program": "dft", "energy_above_hull_meV_per_atom": 28, "magnetic_order": "none"}, "notes_on_the_results": {"notes": ["The free electrons' plasma energy is 2.17 eV (1.3 across c and 3.3 along c). The plasmon is given for light polarised along c, where the crystal conducts best. That polarisation's ε₁ first rises through zero at 1.50 eV, but with an ε₂ of 16 that is too damped to count as a plasmon. The lowest zero that is sharp, or has little loss, is the plasmon at 13.27 eV.", "For light polarised along c, the ε₂ of the transitions between bands is already over 1 at 0.3 eV, the lowest energy that is looked at, so no onset is given. A clear window, in which it stays under 1 just above the plasmon, is looked for only where the plasmon lies under 5 eV.", "At 633 nm, depending on the polarisation, it reflects 49% across c and 51% along c, a contrast of 2 points.", "Between 0.5 and 5 eV, a small sphere of it in water absorbs with its most prominent peak at 2.84 eV, where its cross-section for each volume is 25 μm² per μm³ and ε is 0.49 + 9.8i for the polarisation that absorbs most. By 5 eV that cross-section has risen further, to 66. The sphere's plasmon needs ε₁ near −3.5 and a small ε₂.", "From 0.3 eV, the lowest energy that is looked at, to 1.50 eV, ε₁ is negative for one polarisation and positive for another, and that is the widest of several such stretches. But to count as hyperbolic it has to be larger in size than ε₂ in both, and no such range is 0.05 eV wide. Within that stretch it comes nearest at 0.48 eV, where ε is 17 + 41i across c and −35 + 82i along c."]}, "run_times": {"this_property": ["r²SCAN single point with independent-particle optics (12 atoms, 275 k-points, 171 bands, k·p interpolation between the k-points): 1.9 min on 4 vCPUs (AMD EPYC)."]}}